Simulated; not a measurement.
{"material": "amorphous SiO₂/largely crystalline HfO₂ with an oxide layer of B, at 3.6×10¹⁴ cations/cm²", "family": "thinner and thicker dipole layers between amorphous silica and largely crystalline hafnia", "design": {"dopant": "B", "codopant": null, "share": 50, "cations": 4}, "added_cations_1e14_per_cm2": {"B": 3.63}, "method": "Learned potentials made this structure. NEP89 quenched the two films, and PET-MAD relaxed them, and then, with every mass set to 25 u, melted the middle of the stack at 5000 K, held it at 3200 K for 4.5 ps, cooled it to 1400 K in 9 ps and then to 100 K, and relaxed it. r²SCAN at 500 eV (PAW, Γ point, dipole correction) then relaxed it for up to 12 steps, towards 0.12 eV/Å. Atoms tagged 0 stayed where the potentials put them, and those tagged 2 moved as one body. The undoped stacks' and crystalline oxides' values were calculated beforehand in the DFT code, with the same PAW files. A threshold shift is the vacuum step of a blank, which is the same stack with a layer of HfO₂, less this stack's. The blank's layer has as many cations as this one. What HSE06 adds to the blank is taken from a blank with eight. No cell was tested for whether bonds still join the silica to the hafnia.", "check_against_measurements": "At this dose the method failed its check. With La, Al and Y, mean shifts from the blank were 0.165 V off, where predicting no shift gives 0.166, though the three came out in the measured order. From the stack with no layer, which wasn't the check's zero, they were 0.05 V off. The measured values were interpolated or scaled from other doses, and the other elements and quantities are unchecked at this one. No measured shift was compared for B.", "limits": "There is no silicon channel, gate metal or fixed charge, and the layer was put at the interface by hand. The potentials have no explicit long-range electrostatics. PET-MAD's energies favour large dipoles more than r²SCAN's do, so it probably exaggerates differences between layers. The slab's free faces can set its gap. The melt's height is fixed by an assumed volume for each oxide, which the added thickness mostly repeats.", "note": "This is one small glass. Its step scatters from glass to glass by 0.6 to 1.2 V, depending on the layer, so only the mean of many is a prediction. A state's shares are as the DFT code divides it among the atoms, and another division would give other shares.", "zero_of_the_shifts": "The blank only adds HfO₂ to HfO₂, which should shift nothing, yet its vacuum step lies 0.21 ± 0.05 V from that of the stack with no layer, for an unknown cause. So the zero of these shifts is unsure by about that much, and those from the blank were mostly more negative than the measured ones. This layer's mean shift is negative from the blank and positive from the stack with no layer, so the calculation doesn't show which way it moves a threshold.", "threshold_shift_of_all_cells_V": {"mean": -0.098, "standard_error": 0.08, "cells": 127, "mean_from_the_stack_with_no_layer": 0.111}, "r2SCAN": {"vacuum_step_hafnia_less_silica_eV": -1.887, "slab_gap_eV": 4.273, "highest_filled_state_shares": {"O": 0.94, "Si": 0.01, "Hf": 0.04, "B": 0.02}, "lowest_empty_state_shares": {"O": 0.4, "Si": 0.0, "Hf": 0.6, "B": 0.0}, "threshold_shift_V": 0.227, "largest_force_left_eV_per_angstrom": 0.064, "dopants": {"B": {"effective_coordination_number": 2.99, "oxygen_bond_angstrom": 1.379, "share_of_its_oxygens_on_Si": 0.25, "share_of_its_oxygens_on_Hf": 0.75}}, "Si_O_Si_bridges": 45, "oxygens_on_one_Si": 6, "O_O_bonds": 0}, "structure_from_the_learned_potentials": {"cell_angstrom": [10.5, 10.5, 28.0], "elements": "O Si O O O O Si O O O Si O O O Si O O Si O Si O Si O O O Si O Si Si O Si Si O O O O Si O O O O O Si O O O O O Si Si Si Si O O O O O O O O Si O O Si Si Si O O Si O Si O O Hf O Hf Hf Hf Hf O Hf O Hf Hf O O Hf O Hf O Hf O Hf O O Hf O O O Hf O Hf O O O O O O O O O O Hf O O O O O O O O O O O Hf Hf Hf O Hf O O Hf O O O O Hf O Hf O Hf O O O O O O O B B O B O B", "tags": "0101000010011010010001010111010000100011110111101101010110111110100100111122112212211212121122221111122122211221212221111222122111121211122221211111111111", "positions_angstrom": [[2.121, 7.28, 5.441], [6.333, 8.716, 10.142], [10.264, 1.556, 8.176], [5.545, 2.726, 12.662], [2.691, 8.242, 7.93], [8.355, 8.876, 6.996], [4.831, 10.38, 6.325], [0.05, 10.174, 6.215], [8.933, 8.294, 11.686], [6.27, 8.581, 8.563], [0.687, 0.964, 6.952], [2.6, 9.052, 11.469], [1.435, 2.462, 10.127], [10.127, 7.461, 5.812], [2.6, 7.458, 11.127], [0.096, 8.623, 8.228], [5.405, 4.219, 6.591], [5.261, 6.114, 10.334], [1.073, 3.748, 7.781], [0.381, 2.865, 8.935], [3.674, 9.359, 5.746], [9.706, 4.219, 11.295], [3.021, 3.514, 5.918], [7.424, 9.831, 10.489], [0.8, 4.905, 5.457], [5.531, 4.341, 12.976], [6.759, 4.906, 13.804], [4.18, 1.961, 13.101], [0.868, 6.426, 6.025], [5.26, 5.041, 11.544], [1.425, 3.586, 6.206], [3.498, 0.993, 8.547], [4.831, 1.484, 5.851], [4.603, 10.494, 7.917], [9.75, 0.417, 10.784], [6.742, 6.724, 6.834], [9.913, 8.779, 6.766], [4.023, 2.496, 8.149], [3.392, 0.726, 10.123], [1.35, 5.56, 14.57], [8.613, 0.303, 12.84], [9.085, 5.64, 11.739], [6.857, 8.356, 7.078], [3.876, 6.928, 10.319], [2.585, 6.605, 12.487], [9.806, 3.871, 9.69], [6.467, 7.17, 10.652], [1.055, 6.288, 7.643], [1.608, 6.92, 13.752], [9.226, 7.023, 12.638], [1.317, 7.613, 8.533], [8.695, 9.852, 11.454], [0.813, 2.128, 5.802], [6.263, 9.562, 16.921], [2.126, 0.716, 7.695], [2.963, 2.76, 12.385], [0.625, 1.669, 12.594], [6.137, 9.443, 6.082], [8.928, 2.893, 11.899], [1.354, 7.258, 10.101], [3.763, 10.146, 11.27], [0.731, 4.182, 11.907], [4.324, 4.398, 14.16], [5.452, 5.758, 7.204], [9.592, 1.417, 12.11], [3.242, 7.932, 6.413], [4.287, 6.706, 6.597], [5.029, 9.323, 10.812], [4.372, 2.923, 6.606], [5.309, 5.519, 8.811], [1.504, 2.758, 11.742], [8.321, 7.006, 13.97], [9.564, 5.921, 16.363], [0.405, 4.276, 15.711], [2.602, 3.432, 20.538], [4.352, 4.846, 21.024], [4.199, 5.815, 16.752], [9.597, 5.67, 18.34], [4.351, 10.094, 21.037], [6.106, 5.958, 20.744], [6.281, 8.122, 18.279], [9.6, 3.429, 20.542], [0.851, 4.844, 21.024], [2.437, 8.434, 18.506], [2.342, 4.765, 16.874], [2.601, 0.706, 20.741], [7.691, 0.621, 17.219], [4.35, 8.72, 22.509], [1.046, 0.825, 17.121], [7.848, 3.471, 22.496], [4.322, 0.171, 16.983], [5.896, 1.596, 17.646], [9.602, 2.178, 22.126], [2.601, 8.68, 20.554], [4.348, 3.474, 22.495], [0.853, 10.092, 21.037], [8.115, 1.737, 15.617], [8.251, 7.385, 18.336], [0.906, 9.918, 18.979], [9.659, 8.889, 18.481], [4.293, 9.743, 18.779], [7.854, 4.844, 21.027], [0.851, 6.278, 22.555], [7.811, 9.82, 18.918], [4.352, 1.035, 22.554], [6.099, 3.434, 20.54], [6.099, 8.682, 20.554], [0.913, 4.838, 19.019], [4.835, 3.816, 16.386], [0.852, 1.034, 22.556], [0.854, 3.473, 22.494], [0.912, 2.333, 15.844], [2.602, 7.425, 22.133], [4.385, 4.398, 18.762], [7.857, 6.278, 22.557], [9.601, 0.701, 20.746], [6.104, 0.707, 20.743], [2.17, 8.295, 14.472], [0.224, 7.357, 13.089], [4.098, 9.558, 15.304], [9.671, 10.297, 17.001], [9.603, 5.956, 20.739], [9.6, 8.678, 20.552], [4.352, 6.279, 22.553], [6.268, 3.529, 18.182], [7.85, 10.092, 21.039], [6.102, 2.182, 22.124], [7.774, 4.786, 18.925], [2.42, 3.507, 18.427], [4.085, 0.428, 12.651], [2.954, 1.689, 17.626], [2.602, 2.183, 22.123], [4.137, 7.234, 18.219], [2.6, 5.958, 20.739], [3.924, 7.169, 15.426], [2.353, 9.733, 16.992], [7.72, 5.729, 15.346], [7.852, 1.033, 22.559], [9.603, 7.424, 22.133], [0.852, 8.72, 22.509], [6.104, 7.427, 22.135], [0.594, 7.42, 18.297], [7.847, 8.718, 22.51], [0.474, 2.105, 18.601], [4.191, 2.096, 14.786], [6.268, 6.421, 16.791], [8.466, 2.072, 18.442], [7.344, 3.853, 16.41], [3.42, 8.406, 15.055], [8.186, 3.075, 15.605], [9.801, 3.775, 17.52], [4.455, 3.422, 15.142], [9.05, 3.872, 14.857], [9.71, 2.67, 18.351]]}, "structure_after_r2SCAN": {"cell_angstrom": [10.5, 10.5, 28.0], "elements": "O Si O O O O Si O O O Si O O O Si O O Si O Si O Si O O O Si O Si Si O Si Si O O O O Si O O O O O Si O O O O O Si Si Si Si O O O O O O O O Si O O Si Si Si O O Si O Si O O Hf O Hf Hf Hf Hf O Hf O Hf Hf O O Hf O Hf O Hf O Hf O O Hf O O O Hf O Hf O O O O O O O O O O Hf O O O O O O O O O O O Hf Hf Hf O Hf O O Hf O O O O Hf O Hf O Hf O O O O O O O B B O B O B", "tags": "0101000010011010010001010111010000100011110111101101010110111110100100111122112212211212121122221111122122211221212221111222122111121211122221211111111111", "positions_angstrom": [[2.121, 7.28, 5.441], [6.37, 8.688, 10.139], [10.264, 1.556, 8.176], [5.559, 2.63, 12.515], [2.691, 8.242, 7.93], [8.355, 8.876, 6.996], [4.831, 10.38, 6.325], [0.05, 10.174, 6.215], [9.061, 8.192, 11.727], [6.27, 8.581, 8.563], [0.687, 0.964, 6.952], [2.633, 8.963, 11.463], [1.444, 2.452, 10.114], [10.127, 7.461, 5.812], [2.62, 7.379, 11.1], [0.096, 8.623, 8.228], [5.405, 4.219, 6.591], [5.302, 6.093, 10.332], [1.073, 3.748, 7.781], [0.381, 2.865, 8.935], [3.674, 9.359, 5.746], [9.699, 4.132, 11.291], [3.021, 3.514, 5.918], [7.524, 9.727, 10.497], [0.8, 4.905, 5.457], [5.674, 4.218, 12.907], [6.996, 4.606, 13.682], [4.197, 1.897, 13.003], [0.868, 6.426, 6.025], [5.338, 5.02, 11.548], [1.425, 3.586, 6.206], [3.498, 0.993, 8.547], [4.831, 1.484, 5.851], [4.603, 10.494, 7.917], [9.864, 0.286, 10.778], [6.742, 6.724, 6.834], [9.913, 8.779, 6.766], [4.023, 2.496, 8.149], [3.371, 0.678, 10.113], [1.55, 5.294, 14.518], [8.701, 0.2, 12.82], [9.061, 5.541, 11.733], [6.857, 8.356, 7.078], [3.926, 6.914, 10.311], [2.598, 6.442, 12.398], [9.796, 3.85, 9.682], [6.504, 7.148, 10.655], [1.055, 6.288, 7.643], [1.691, 6.683, 13.721], [9.259, 6.893, 12.657], [1.317, 7.613, 8.533], [8.797, 9.736, 11.452], [0.813, 2.128, 5.802], [6.475, 9.189, 16.791], [2.126, 0.716, 7.695], [2.988, 2.769, 12.365], [0.689, 1.606, 12.581], [6.137, 9.443, 6.082], [8.968, 2.76, 11.841], [1.366, 7.211, 10.087], [3.764, 10.08, 11.233], [0.716, 4.119, 11.921], [4.562, 4.315, 14.2], [5.452, 5.758, 7.204], [9.67, 1.308, 12.08], [3.242, 7.932, 6.413], [4.287, 6.706, 6.597], [5.088, 9.336, 10.813], [4.372, 2.923, 6.606], [5.309, 5.519, 8.811], [1.526, 2.724, 11.725], [8.333, 6.851, 13.975], [9.757, 5.562, 16.24], [0.615, 3.914, 15.567], [2.824, 3.017, 20.407], [4.574, 4.432, 20.893], [4.398, 5.509, 16.659], [9.814, 5.289, 18.214], [4.574, 9.679, 20.906], [6.328, 5.544, 20.612], [6.49, 7.776, 18.181], [9.823, 3.014, 20.411], [1.074, 4.429, 20.893], [2.653, 8.026, 18.382], [2.59, 4.386, 16.748], [2.824, 0.292, 20.61], [7.924, 0.235, 17.055], [4.573, 8.305, 22.378], [1.27, 0.438, 16.97], [8.07, 3.056, 22.365], [4.553, -0.185, 16.887], [6.123, 1.227, 17.493], [9.825, 1.763, 21.994], [2.823, 8.266, 20.423], [4.571, 3.06, 22.363], [1.075, 9.677, 20.906], [8.323, 1.391, 15.487], [8.462, 7.005, 18.216], [1.126, 9.514, 18.849], [9.878, 8.498, 18.344], [4.54, 9.35, 18.666], [8.076, 4.429, 20.896], [1.074, 5.864, 22.423], [8.027, 9.435, 18.781], [4.575, 0.62, 22.423], [6.321, 3.019, 20.409], [6.322, 8.267, 20.423], [1.134, 4.438, 18.886], [5.094, 3.513, 16.333], [1.075, 0.619, 22.424], [1.077, 3.058, 22.363], [1.143, 1.972, 15.732], [2.824, 7.01, 22.002], [4.592, 4.007, 18.67], [8.08, 5.863, 22.426], [9.824, 0.286, 20.615], [6.326, 0.292, 20.612], [2.29, 8.061, 14.405], [0.249, 7.103, 13.191], [4.262, 9.34, 15.144], [9.893, 9.914, 16.871], [9.826, 5.542, 20.608], [9.822, 8.263, 20.421], [4.574, 5.865, 22.422], [6.491, 3.15, 18.039], [8.073, 9.677, 20.908], [6.325, 1.767, 21.993], [7.998, 4.4, 18.793], [2.652, 3.128, 18.29], [4.033, 0.368, 12.613], [3.172, 1.305, 17.502], [2.825, 1.768, 21.992], [4.382, 6.835, 18.194], [2.823, 5.544, 20.607], [3.99, 6.988, 15.51], [2.591, 9.333, 16.895], [7.901, 5.426, 15.266], [8.075, 0.618, 22.428], [9.826, 7.01, 22.002], [1.074, 8.305, 22.378], [6.326, 7.012, 22.004], [0.812, 7.029, 18.161], [8.07, 8.304, 22.379], [0.672, 1.697, 18.445], [4.285, 1.979, 14.668], [6.461, 6.088, 16.658], [8.677, 1.696, 18.277], [7.573, 3.507, 16.275], [3.529, 8.194, 15.006], [8.405, 2.732, 15.467], [10.03, 3.405, 17.372], [4.656, 3.232, 15.084], [9.282, 3.511, 14.715], [9.927, 2.28, 18.179]]}, "run_times": ["melt and quench of 2 cells with the learned potential PET-MAD, 64 runs (154 atoms): 2,157 to 5,452 s each on 4 vCPUs (AMD EPYC, Intel Xeon).", "r²SCAN relaxation, 128 runs (154 atoms): 102 to 802 s each on 16 vCPUs (AMD EPYC, Intel Xeon).", "HSE06 single point, 4 runs (154 atoms): 323 to 417 s each on 16 vCPUs (AMD EPYC)."]}